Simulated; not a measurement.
{"formula": "YMg4Cu", "space_group": "Cmmm", "property": "relaxed structure and formation energy", "method": {"name": "r²SCAN", "program": "dft", "known_error": "On alloys and other crystals with few anions or none in our tests, it missed measured formation enthalpies by 0.05 eV per atom and volumes by 1.5% on average. Its competing phases and elements may have used one too. Put on one zero, their energies agreed within 0.13 meV per atom in nine of ten, but about one magnetic run in fifty ended in another state."}, "notes": ["A learned potential took the relaxation's first steps, and DFT finished it. No distortion of lower symmetry was looked for, except any that an order of spins or orbitals brings, so the crystal may be unstable against one.", "The hull is built from a list of measured and predicted phases of these elements, in the same method. Most of those were relaxed by a learned potential and then loosely by DFT, which in a few left the potential's cell as it was.", "In our tests the cohesive energies of 22 transition metals missed by 0.4 eV per atom on average, and a compound carries its elements' errors in proportion.", "The states at the Fermi level are averaged over about 0.1 eV.", "A label such as Y1 counts that element's sites, in the structure's order.", "The formation energy is relative to hcp Y (ferromagnetic in r²SCAN, unlike the real metal; the moments lower it by about 40 meV per atom), hcp Mg and fcc Cu."], "caution": "Some of these results are doubtful; see the notes after them.", "structure": {"cell": {"a": 13.502, "b": 20.225, "c": 3.873}, "sites": [["Y", "4g", 0.3013, 0, 0], ["Y", "4i", 0, 0.3675, 0], ["Mg", "2a", 0, 0, 0], ["Mg", "2c", 0.5, 0, 0.5], ["Mg", "4i", 0, 0.1654, 0], ["Mg", "8p", 0.2453, 0.1687, 0], ["Mg", "8q", 0.119, 0.2558, 0.5], ["Mg", "8q", 0.1314, 0.0802, 0.5], ["Cu", "8q", 0.1591, 0.3947, 0.5]], "relaxed_in": "r²SCAN", "before_relaxation": {"source": "a calculated one from the Materials Project", "space_group": "Cmmm", "cell": {"a": 13.244, "b": 19.94, "c": 4.047}, "sites": [["Y", "4g", 0.3014, 0, 0], ["Y", "4i", 0, 0.3674, 0], ["Mg", "2a", 0, 0, 0], ["Mg", "2c", 0.5, 0, 0.5], ["Mg", "4i", 0, 0.1647, 0], ["Mg", "8p", 0.2451, 0.1681, 0], ["Mg", "8q", 0.12, 0.2551, 0.5], ["Mg", "8q", 0.1305, 0.0803, 0.5], ["Cu", "8q", 0.1593, 0.3946, 0.5]]}}, "values": {"formation_energy_eV_per_atom": -0.126, "energy_above_hull_meV_per_atom": 0, "cohesive_energy_eV_per_atom": 2.6, "band_gap_eV": 0.0, "states_at_fermi_level_per_eV_per_atom": 0.49, "unenhanced_sommerfeld_coefficient_mJ_per_K2_per_mol_of_atoms": 1.14, "density_g_per_cm3": 3.14, "volume_Å3_per_atom": 22.03, "magnetic_order": "none", "dimensions_of_bonding": 3, "is_polar": false, "nearest_neighbours_Å": {"Mg–Cu": 2.66, "Y–Cu": 2.93, "Mg–Mg": 3.05}, "neighbours": {"Y1": "4 Cu at 2.93 Å and 8 Mg (2 at 3.31, 4 at 3.41 and 2 at 3.49 Å)", "Y2": "4 Cu at 2.94 Å and 6 Mg (2 at 3.31 and 4 at 3.38 Å)", "Mg1": "10 Mg (8 at 3.09 and 2 at 3.35 Å)", "Mg2": "4 Cu at 3.02 Å and 8 Y at 3.31 Å [distorted cuboctahedron]", "Mg3": "11 Mg at 3.11 to 3.35 Å", "Mg4": "2 Cu at 2.66 Å (94° apart) and 8 Mg at 3.05 to 3.31 Å", "Mg5 and Mg6": "1 Cu at 2.86 to 2.87 Å, 9 Mg at 3.05 to 3.55 Å and 2 Y at 3.38 to 3.41 Å", "Cu": "5 Mg at 2.66 to 3.02 Å and 4 Y (2 at 2.93 and 2 at 2.94 Å)"}, "shortest_distances_of_other_pairs_Å": {"Y–Y": 3.79, "Cu–Cu": 3.87}, "lowest_mixture_of_other_formulas": [{"formula": "Y5Mg16Cu5", "space_group": "Cmcm", "share_of_atoms": 0.867, "formation_energy_eV_per_atom": -0.143, "structure_is_from": "the Materials Project"}, {"formula": "Mg", "share_of_atoms": 0.133}], "energy_above_that_mixture_meV_per_atom": -2}, "notes_on_the_results": {"notes": ["Learned potentials relaxed some other structures of this formula and put them higher, and DFT didn't calculate them, so one may still be lower. The nearest is in space group P-62m, and is estimated to lie about 10 meV per atom higher.", "The relaxed crystal is itself among the listed phases, one from the Materials Project, and the Materials Project or the COD lists a sample in its space group.", "No lower state came from starting with parallel or opposed spins."]}, "run_times": {"relaxation_and_ground_state": ["r²SCAN single point (24 atoms, 24 k-points, spin-polarised): 28 s on 4 vCPUs (AMD EPYC).", "r²SCAN single point, 12 runs: from 9 s (24 atoms, 81 k-points, light settings) to 42 s (48 atoms, 40 k-points, spin-polarised, light settings) on 16 vCPUs (AMD EPYC), summing to 4.0 min.", "r²SCAN relaxation, 2 runs (24 atoms): 23 s (90 k-points, 5 steps) and 36 s (168 k-points, 6 steps) on 16 vCPUs (AMD EPYC).", "r²SCAN single point with band energies (24 atoms, 90 k-points, bands at 104 k-points): 24 s on 16 vCPUs (AMD EPYC).", "Together these used 89 vCPU-minutes."]}}